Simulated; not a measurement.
{"formula": "Ru2CuZn", "space_group": "P4mm", "property": "Bader charges", "method": {"name": "r²SCAN, with Bader's analysis of the density", "program": "our DFT code", "known_error": "In our tests on over 100 crystals, our DFT code's and VASP's mean charges of an element differed by 0.01 e in the median, and by about 0.3 e at most, in perchlorates, where our DFT code's match a calculation with all the electrons."}, "notes": ["Sites are numbered by element in the order of the structure's list, and are given only where an element's atoms differ by 0.05 e or more.", "A Bader charge is not an oxidation state: in a salt it's usually smaller, and in an alloy it also counts how the atoms share the space.", "Our own script averages the atoms' charges, and gives any maximum of the density on a bond between two like atoms of a non-metal or metalloid to those atoms.", "Electrons between the atoms, as in an electride, count as an atom's unless the density has a maximum there."], "values": {"mean_charges_e": {"Ru": -0.08, "Cu": -0.06, "Zn": 0.22}, "charges_of_unlike_sites_e": {"Ru1": -0.13, "Ru2": -0.03}, "mean_basin_volumes_Å3": {"Ru": 14.4, "Cu": 11.8, "Zn": 11.6}}, "structure": {"cell": {"a": 2.76, "c": 6.846}, "sites": [["Ru", "1a", 0, 0, 0], ["Ru", "1b", 0.5, 0.5, 0.2408], ["Cu", "1a", 0, 0, 0.5026], ["Zn", "1b", 0.5, 0.5, 0.7331]], "relaxed_in": "r²SCAN", "starting_structure": "a calculated one from the Alexandria database"}, "ground_state": {"method": "r²SCAN", "program": "our DFT code", "energy_above_hull_meV_per_atom": 71, "magnetic_order": "none"}, "run_times": {"this_property": ["Our DFT code, r²SCAN single point with Bader charges (4 atoms, 4,046 k-points): 46 s on 4 vCPUs (Intel Xeon)."]}}